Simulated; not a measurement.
{"formula": "SiC", "space_group": "P6_3mc", "property": "effective masses", "method": {"name": "r²SCAN without spin–orbit coupling or phonons, as the bare bands' conductivity masses, averaged over each edge's carriers at 300 K", "program": "The DFT code and BoltzTraP2 26.3.1", "known_error": "In our tests against HSE06 with spin–orbit coupling, r²SCAN's mean masses were 8% off for the electrons of 12 semiconductors and 13% off for the holes of nine, which were mostly too light."}, "notes": ["A carrier's mass is the harmonic mean over directions.", "The distance to the next band is the least at one k-point, among the states within 0.1 eV of the edge.", "The remaining notes are on the crystal's structure and ground state.", "The gap in r²SCAN is typically 20 to 30% too narrow, by our tests."], "caution": "The crystal's structure or ground state is in some doubt; see the notes after the results.", "values": {"electron_mass_mₑ": 0.42, "electron_masses_by_direction_mₑ": {"in the ab plane": 0.35, "along c": 0.7}, "electron_density_of_states_mass_mₑ": 0.98, "effective_density_of_conduction_states_at_300_K_per_cm3": 2.4e+19, "conduction_bottom_at": "M", "distance_to_the_next_conduction_band_eV": 0.0, "hole_mass_mₑ": 1.4, "hole_masses_by_direction_mₑ": {"in the ab plane": 1.2, "along c": 1.7}, "hole_density_of_states_mass_mₑ": 2.3, "effective_density_of_valence_states_at_300_K_per_cm3": 8.9e+19, "valence_top_at": "Γ", "distance_to_the_next_valence_band_eV": 0.0}, "measured": ["Measured on SiC (alpha, wurtzite, P63mc): electron mass 0.6 m_e (300 K).", "Measured on SiC (6H, P63mc): electron mass 0.42 m_e (in the basal plane).", "Measured on SiC (6H, P63mc): electron mass 2 m_e (along c, M-L direction).", "Measured on SiC (α, wurtzite, P63mc): electron mass 0.6 m_e.", "Measured on SiC (4H, P63mc): electron mass 0.42 m_e (in the basal plane, axially averaged analysis, ODCR).", "Measured on SiC (6H, P63mc): electron mass 2 m_e (along c, 298 K).", "Measured on SiC (phase not stated): electron mass 0.6 m_e.", "Measured on SiC (6H, P63mc): electron mass 0.42 m_e (in the basal plane, geometric mean of the M-Gamma and M-K masses).", "Measured on SiC (4H): electron mass 0.33 m_e (along c, M-L direction).", "Measured on SiC (6H, P63mc): hole mass 1 m_e (p-type, Hall measurements).", "Measured on SiC (4H, P63mc): hole mass 0.66 m_e (in the basal plane).", "Measured on SiC (4H, P63mc): hole mass 1.75 m_e (along c, uppermost valence band, optically detected cyclotron resonance).", "Measured on SiC (α, hexagonal, P63mc): hole mass 1 m_e.", "Measured on SiC (6H, P63mc): hole mass 0.66 m_e (in the basal plane).", "Measured on SiC (α, P63mc): hole mass 1 m_e (weighted average).", "Measured on SiC (4H, P63mc): hole mass 0.66 m_e (in the basal plane, 298 K).", "Measured on SiC (4H, P63mc): hole mass 1.75 m_e (along c)."], "structure": {"cell": {"a": 3.078, "c": 40.289}, "sites": [["Si", "2a", 0, 0, 0], ["Si", "2a", 0, 0, 0.125], ["Si", "2a", 0, 0, 0.2501], ["Si", "2b", "1/3", "2/3", 0.0625], ["Si", "2b", "1/3", "2/3", 0.3125], ["Si", "2b", "1/3", "2/3", 0.4376], ["Si", "2b", "1/3", "2/3", 0.6876], ["Si", "2b", "1/3", "2/3", 0.8751], ["C", "2a", 0, 0, 0.0469], ["C", "2a", 0, 0, 0.1719], ["C", "2a", 0, 0, 0.297], ["C", "2b", "1/3", "2/3", 0.1095], ["C", "2b", "1/3", "2/3", 0.3594], ["C", "2b", "1/3", "2/3", 0.4844], ["C", "2b", "1/3", "2/3", 0.7346], ["C", "2b", "1/3", "2/3", 0.9221]], "relaxed_in": "r²SCAN", "starting_structure": "a calculated one from the Materials Project"}, "ground_state": {"method": "r²SCAN", "program": "dft", "energy_above_hull_meV_per_atom": 0, "magnetic_order": "none"}, "notes_on_the_results": {"notes": ["Two bands meet at the valence top.", "The remaining notes are on the crystal's structure and ground state.", "One structure of this formula that might lie lower, SiC (a second form in space group R3m, with 98 atoms in its primitive cell), went uncalculated, so the energy above the hull may be too low."]}, "run_times": {"this_property": ["r²SCAN single point with band energies, 6 runs (32 atoms, 64 k-points): from 10 s (bands at 21 k-points) to 45 s (bands at 320 k-points) on 16 vCPUs (AMD EPYC), summing to 3.0 min.", "BoltzTraP2, band interpolation and Boltzmann transport (32 atoms, 21 bands, 402 irreducible k-points): 15 s on 4 vCPUs (AMD EPYC).", "Together these used 50 vCPU-minutes."]}}